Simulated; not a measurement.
{"formula": "Ni7Pt5", "space_group": "C2/m", "property": "electric field gradients and quadrupole couplings", "method": {"name": "r²SCAN", "program": "our DFT code", "known_error": "These runs use our DFT code's usual PAW data, as the ground state did."}, "notes": ["The gradients are for atoms at rest. Vzz is the tensor's principal value of largest size. A coupling is the size of eQVzz/h, for the isotope's tabulated quadrupole moment Q (Stone, IAEA, INDC(NDS)-0833, 2021). A site's number counts its element's sites in the structure's order.", "Spin–orbit coupling is left out, which can move the gradients at and beside Pt. In our tests it moved some heavy elements' by next to nothing, and Bi's in Bi₂Se₃ by over half.", "The gradients are those of the magnetic state, whose order, uneven filling of the orbitals or slight distortion can give a site a gradient or an asymmetry that the structure's symmetry forbids. Where it makes a site's atoms differ, the largest is given. An NQR line leaves out the hyperfine field of that order, which would split it.", "The remaining notes are on the crystal's structure and ground state.", "Another structure of this formula, one from Alexandria in space group P2, lies 14 meV per atom below the crystal.", "r²SCAN can give a metal moments that are too large, or that the real one lacks, and can choose the wrong order."], "caution": "Some of these results are doubtful; see the notes after them.", "values": {"sites": {"Ni1": {"Vzz_1e21_V_per_m2": null}, "Ni2": {"Vzz_1e21_V_per_m2": 2.93, "asymmetry": 0.54, "isotope": "61Ni", "quadrupole_coupling_size_MHz": 11.5, "highest_NQR_line_MHz": 6.01}, "Ni3": {"Vzz_1e21_V_per_m2": 1.62, "asymmetry": 0.59, "isotope": "61Ni", "quadrupole_coupling_size_MHz": 6.34, "highest_NQR_line_MHz": 3.35}, "Pt1": {"Vzz_1e21_V_per_m2": 10.3, "asymmetry": 0.09, "Vzz_axis": "at 85° to its shortest bond (to Pt)"}, "Pt2": {"Vzz_1e21_V_per_m2": -6.5, "asymmetry": 0.44, "Vzz_axis": "at 62° to its shortest bond (to Ni)"}, "Pt3": {"Vzz_1e21_V_per_m2": -1.33, "asymmetry": 0.33, "Vzz_axis": "at 54° to its shortest bond (to Ni)"}}}, "structure": {"cell": {"a": 7.458, "b": 7.513, "c": 5.815, "beta": 109.09}, "sites": [["Ni", "2a", 0, 0, 0], ["Ni", "4i", 0.155, 0, 0.6629], ["Ni", "8j", 0.0813, 0.2458, 0.3386], ["Pt", "2b", 0, 0.5, 0], ["Pt", "4e", 0.25, 0.25, 0], ["Pt", "4i", 0.3213, 0, 0.3475]], "relaxed_in": "r²SCAN", "starting_structure": "a calculated one from the Alexandria database"}, "ground_state": {"method": "r²SCAN", "program": "our DFT code", "energy_above_hull_meV_per_atom": 38, "magnetic_order": "ferromagnetic"}, "notes_on_the_results": {"notes": ["In 10²¹ V/m², Vzz comes out as −0.27 (asymmetry 0.66) at Ni1. That isn't given as a value, since it changes much with the k-points.", "At Pt3, a coarser mesh of k-points changes the gradient by 16%.", "The gradient at Pt1, Pt2 and Pt3 is what is left of large parts that cancel.", "The gradient at Ni2 and Ni3 is less sure than the known error says. In our repeats of gradients over 0.3 × 10²¹ V/m² that passed our other checks, our DFT code's and VASP's sizes differed by over a quarter at 17 of 48 sites of Ni, against 4% of the sites of most other elements.", "At Ni2 and Ni3, a coarser mesh of k-points may change the gradient by up to a quarter, or by 0.04 × 10²¹ V/m² where it is small.", "We haven't compared a gradient at Pt1, Pt2 and Pt3 with measurement, so the known error doesn't cover it."]}, "run_times": {"this_property": ["Our DFT code, r²SCAN single point with electric field gradients (12 atoms, 1,152 k-points, spin-polarised): 4.1 min on 16 vCPUs (Intel Xeon).", "Our DFT code, r²SCAN single point with electric field gradients on a coarser k-mesh as a check (12 atoms, 640 k-points, spin-polarised): 76 s on 16 vCPUs (Intel Xeon).", "Together these used 86 vCPU-minutes."]}}